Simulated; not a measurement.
{"formula": "Ba3SrAg", "space_group": "Cm", "property": "orbital make-up of the electronic states", "method": {"name": "r²SCAN, with Löwdin's projections of the states", "program": "our DFT code", "known_error": "In our tests on 61 crystals, our DFT code and VASP agreed within 0.05 eV on a centre and 1 point on a share nine times in ten, but another choice of orbitals often changes a share by 10 to 60% of itself, and typically moves a centre by 0.1 eV, or by 0.3 for an early metal's d and 0.7 for a metal's p."}, "notes": ["Our DFT code projects the states on free atoms' orbitals, made orthogonal by Löwdin's method, and our own script averages over energy, so counts and shares are approximate.", "A shell's centre is the mean energy of the middle 80% of its filled states, over all its element's atoms, and its marks are the means around their 10% and 90% points. Its count includes its share of the bonds, so a formally empty shell has one too.", "Energies are from the Fermi level, and states are counted down to −12 eV, or −17 for Ba 5p. A shell may have gaps between its marks, so its centre is a mean and needn't be a level. Weight in a distant band can pull a mark far out, and the centre too.", "Densities of states are of both spins, and are converged to about 5%, except beside narrow peaks and in dips. Those at the Fermi level are averaged over about 0.1 eV, so beside a steep edge they take in its tail.", "The rest of the states lies in shells that aren't named, such as most elements' outer s, or in no orbital, as between the atoms. Most metals' empty p shells aren't projected on, so their neighbours' counts and shares take in part of that weight.", "The empty d shells of Ba and Sr are projected on for the shares, and not for the counts.", "The d shells of Ba and Sr are wide enough to take in part of the neighbours' states, so their weight at the Fermi level can be too high.", "These states are calculated without spin–orbit coupling, which would split Ba 5p.", "The remaining notes are on the crystal's structure and ground state.", "r²SCAN can give a metal moments that are too large, or that the real one lacks, and can choose the wrong order."], "structure": {"cell": {"a": 15.148, "b": 4.666, "c": 15.385, "beta": 110.03}, "sites": [["Ba", "2a", 0, 0, 0], ["Ba", "2a", 0.0167, 0, 0.3778], ["Ba", "2a", 0.2182, 0, 0.8578], ["Ba", "2a", 0.3359, 0, 0.14], ["Ba", "2a", 0.667, 0, 0.2424], ["Ba", "2a", 0.6813, 0, 0.6097], ["Sr", "2a", 0.3478, 0, 0.4776], ["Sr", "2a", 0.4625, 0, 0.7507], ["Ag", "2a", 0.0059, 0, 0.6128], ["Ag", "2a", 0.6686, 0, 0.9998]], "relaxed_in": "r²SCAN", "starting_structure": "a calculated one from the Alexandria database"}, "values": {"filled_shells": {"Ba 5p": {"electrons_per_atom": 6.0, "centre_eV": -14.6, "lower_mark_eV": -14.8, "upper_mark_eV": -14.4}, "Ag 4d": {"electrons_per_atom": 9.9, "centre_eV": -4.84, "lower_mark_eV": -4.9, "upper_mark_eV": -4.8}}, "states_at_the_fermi_level_per_eV_per_atom": 0.72, "mean_states_per_eV_per_atom_in_ranges_from_the_fermi_level": {"−1.5 to 0 eV": 0.81, "−0.3 to 0 eV": 0.87, "0 to 0.3 eV": 0.83, "0 to 1.5 eV": 1.57}, "shares_at_the_fermi_level_percent": {"Ba 5d": 66, "Sr 4d": 14, "the rest": 19}, "states_at_the_fermi_level_per_eV_per_atom_of_its_element": {"Ba 5d": 0.79, "Sr 4d": 0.52, "Ag 4d": 0.017}}, "ground_state": {"method": "r²SCAN", "program": "our DFT code", "energy_above_hull_meV_per_atom": 16, "magnetic_order": "ferromagnetic"}, "notes_on_the_results": {"notes": ["Within 1.5 eV of the Fermi level the density of states, per eV and atom and averaged over about 0.1 eV, is highest (2.02) at +1.05 eV. Within 1.5 eV of the Fermi level it is lowest (0.51) at the lower end of that range."]}, "run_times": {"this_property": ["Our DFT code, r²SCAN single point with density of states, with its SCF unconverged, 2 runs (10 atoms, 8×8×8 k-mesh, 15×15×15 k-mesh for the density of states, spin-polarised): 12 to 16 min each on 16 vCPUs (AMD EPYC).", "Our DFT code, r²SCAN single point with density of states, 2 runs (10 atoms, 8×8×8 k-mesh, 15×15×15 k-mesh for the density of states, spin-polarised): 21 to 27 min each on 32 vCPUs (AMD EPYC).", "Together these used 33 vCPU-hours.", "Of these, the runs added for the analysis of the shells (methods run: r²SCAN) used 18 vCPU-hours.", "Of these, the runs added for the analysis of the Fermi level (methods run: r²SCAN) used 16 vCPU-hours.", "A calculation may also rest on runs that weren't added for it."]}}